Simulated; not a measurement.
{"formula": "Ba3Cu2Ga4", "space_group": "P-6m2", "property": "electric field gradients and quadrupole couplings", "method": {"name": "r²SCAN", "program": "dft", "known_error": "In our tests on 74 crystals, none a known magnet or with a U, 83 quadrupole couplings lay typically 10% from the measured ones, but small ones can be far off, and in four salts with nearly degenerate d orbitals Fe's Mössbauer splittings were mostly 1.6 to 3 times too large."}, "notes": ["The gradients are for atoms at rest. Vzz is the tensor's principal value of largest size. A coupling is the size of eQVzz/h, for the isotope's tabulated quadrupole moment Q (Stone, IAEA, INDC(NDS)-0833, 2021). A site's number counts its element's sites in the structure's order.", "The gradients are those of the magnetic state, whose order, uneven filling of the orbitals or slight distortion can give a site a gradient or an asymmetry that the structure's symmetry forbids. Where it makes a site's atoms differ, the largest is given. An NQR line leaves out the hyperfine field of that order, which would split it."], "caution": "The crystal's structure or ground state is in some doubt; see the notes after the results.", "values": {"sites": {"Ba1": {"Vzz_1e21_V_per_m2": -5.67, "asymmetry": 0.0, "isotope": "137Ba", "quadrupole_coupling_size_MHz": 32.3, "highest_NQR_line_MHz": 16.2}, "Ba2": {"Vzz_1e21_V_per_m2": -9.58, "asymmetry": 0.0, "isotope": "137Ba", "quadrupole_coupling_size_MHz": 54.7, "highest_NQR_line_MHz": 27.3}, "Ba3": {"Vzz_1e21_V_per_m2": -10.2, "asymmetry": 0.0, "isotope": "137Ba", "quadrupole_coupling_size_MHz": 58.1, "highest_NQR_line_MHz": 29.1}, "Cu1": {"Vzz_1e21_V_per_m2": 6.08, "asymmetry": 0.0, "Vzz_axis": "along c", "isotope": "63Cu", "quadrupole_coupling_size_MHz": 32.4, "highest_NQR_line_MHz": 16.2}, "Cu2": {"Vzz_1e21_V_per_m2": 6.12, "asymmetry": 0.0, "Vzz_axis": "along c", "isotope": "63Cu", "quadrupole_coupling_size_MHz": 32.5, "highest_NQR_line_MHz": 16.3}, "Cu3": {"Vzz_1e21_V_per_m2": 2.74, "asymmetry": 0.0, "Vzz_axis": "along c", "isotope": "63Cu", "quadrupole_coupling_size_MHz": 14.6, "highest_NQR_line_MHz": 7.3}, "Ga1": {"Vzz_1e21_V_per_m2": 4.09, "asymmetry": 0.0, "isotope": "69Ga", "quadrupole_coupling_size_MHz": 16.9, "highest_NQR_line_MHz": 8.45}, "Ga2": {"Vzz_1e21_V_per_m2": 4.31, "asymmetry": 0.0, "isotope": "69Ga", "quadrupole_coupling_size_MHz": 17.8, "highest_NQR_line_MHz": 8.92}, "Ga3": {"Vzz_1e21_V_per_m2": 4.27, "asymmetry": 0.0, "isotope": "69Ga", "quadrupole_coupling_size_MHz": 17.7, "highest_NQR_line_MHz": 8.83}, "Ga4": {"Vzz_1e21_V_per_m2": 4.14, "asymmetry": 0.0, "isotope": "69Ga", "quadrupole_coupling_size_MHz": 17.1, "highest_NQR_line_MHz": 8.55}, "Ga5": {"Vzz_1e21_V_per_m2": 0.9, "asymmetry": 0.0, "isotope": "69Ga", "quadrupole_coupling_size_MHz": 3.72, "highest_NQR_line_MHz": 1.86}}}, "structure": {"cell": {"a": 4.373, "c": 29.801}, "sites": [["Ba", "2g", 0, 0, 0.0757], ["Ba", "2g", 0, 0, 0.2476], ["Ba", "2g", 0, 0, 0.4129], ["Cu", "1c", "1/3", "2/3", 0], ["Cu", "1e", "2/3", "1/3", 0], ["Cu", "2h", "1/3", "2/3", 0.3302], ["Ga", "1d", "1/3", "2/3", 0.5], ["Ga", "1f", "2/3", "1/3", 0.5], ["Ga", "2h", "1/3", "2/3", 0.1599], ["Ga", "2i", "2/3", "1/3", 0.1601], ["Ga", "2i", "2/3", "1/3", 0.3299]], "relaxed_in": "r²SCAN", "starting_structure": "a calculated one from the Alexandria database"}, "ground_state": {"method": "r²SCAN", "program": "dft", "energy_above_hull_meV_per_atom": 63, "magnetic_order": "ferromagnetic", "kind_of_order_is_decided_in_this_method": false}, "notes_on_the_results": {"notes": ["By Löwdin's projections, Cu1's d orbitals hold 9.81 electrons, and dxy + dx²−y² − (dxz + dyz)/2 − dz² is 0.00, with z along the axis of Vzz; Cu2's d orbitals hold 9.81 electrons, and dxy + dx²−y² − (dxz + dyz)/2 − dz² is 0.00, with z along the axis of Vzz; Cu3's d orbitals hold 9.73 electrons, and dxy + dx²−y² − (dxz + dyz)/2 − dz² is −0.05, with z along the axis of Vzz. These counts move charge from anions to cations, so they compare only between sites with like neighbours, and to about 0.03 electron. A positive imbalance makes Vzz more positive, but uneven p orbitals, which aren't counted, often outweigh it.", "At Ba1, Ba2, Ba3, Ga1, Ga2, Ga3, Ga4 and Ga5, a coarser mesh of k-points may change the gradient by up to a quarter, or by 0.04 × 10²¹ V/m² where it is small.", "The remaining notes are on the crystal's structure and ground state.", "DFT often gives a metal weak moments that the real one lacks, so this one's may not be real."]}, "run_times": {"this_property": ["r²SCAN single point with electric field gradients, 2 runs (18 atoms, spin-polarised): 2.9 min (242 k-points) and 9.2 min (675 k-points) on 16 vCPUs (Intel Xeon).", "r²SCAN single point (18 atoms, 242 k-points, spin-polarised): 4.0 min on 16 vCPUs (Intel Xeon).", "Together these used 4.3 vCPU-hours."]}}